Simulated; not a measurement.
{"formula": "NiPtAl", "space_group": "I4mm", "property": "electric field gradients and quadrupole couplings", "method": {"name": "r²SCAN", "program": "our DFT code", "known_error": "These runs use's own PAW data, which differ from the ground state's."}, "notes": ["The gradients are for atoms at rest. Vzz is the tensor's principal value of largest size. A coupling is the size of eQVzz/h, for the isotope's tabulated quadrupole moment Q (Stone, IAEA, INDC(NDS)-0833, 2021).", "Spin–orbit coupling is left out, which can move the gradients at and beside Pt. In our tests it moved some heavy elements' by next to nothing, and Bi's in Bi₂Se₃ by over half.", "We haven't compared a gradient at Pt with measurement, so the known error doesn't cover it."], "caution": "Some of these results are doubtful; see the notes after them.", "structure": {"cell": {"a": 2.868, "c": 9.404}, "sites": [["Ni", "2a", 0, 0, 0], ["Pt", "2a", 0, 0, 0.3114], ["Al", "2a", 0, 0, 0.6417]], "relaxed_in": "r²SCAN", "starting_structure": "a calculated one from the Alexandria database"}, "values": {"sites": {"Ni": {"Vzz_1e21_V_per_m2": -0.27, "asymmetry": 0.0, "isotope": "61Ni", "quadrupole_coupling_size_MHz": 1.06, "highest_NQR_line_MHz": 0.529}, "Pt": {"Vzz_1e21_V_per_m2": 2.86, "asymmetry": 0.0, "Vzz_axis": "along c"}, "Al": {"Vzz_1e21_V_per_m2": 0.07, "asymmetry": 0.0, "isotope": "27Al", "quadrupole_coupling_size_MHz": 0.244, "highest_NQR_line_MHz": 0.073}}}, "ground_state": {"method": "r²SCAN", "program": "our DFT code", "energy_above_hull_meV_per_atom": 112, "magnetic_order": "none"}, "notes_on_the_results": {"notes": ["By Löwdin's projections in our DFT code, Pt's d orbitals hold 9.06 electrons, and dxy + dx²−y² − (dxz + dyz)/2 − dz² is −0.01, with z along the axis of Vzz. These counts move charge from anions to cations, so they compare only between sites with like neighbours, and to about 0.03 electron. A positive imbalance makes Vzz more positive, but uneven p orbitals, which aren't counted, often outweigh it.", "The gradient at Pt is what is left of large parts that cancel.", "The gradient at Ni is less sure than the known error says. In our repeats of gradients over 0.3 × 10²¹ V/m² that passed our other checks, our DFT code's and VASP's sizes differed by over a quarter at 17 of 48 sites of Ni, against 4% of the sites of most other elements.", "At Ni and Al, a coarser mesh of k-points may change the gradient by up to a quarter, or by 0.04 × 10²¹ V/m² where it is small."]}, "run_times": {"this_property": ["Our DFT code, r²SCAN single point with electric field gradients (3 atoms, 25,600 k-points): 39 s on 4 vCPUs (Intel Xeon).", "Our DFT code, r²SCAN single point with electric field gradients on a coarser k-mesh as a check (3 atoms, 9,600 k-points): 48 s on 4 vCPUs (Intel Xeon).", "Our DFT code, r²SCAN single point (3 atoms, 6,561 k-points): 30 s on 4 vCPUs (Intel Xeon).", "Together these used 7.8 vCPU-minutes."]}}